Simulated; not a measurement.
{"formula": "Y2In3Si2", "space_group": "C2/m", "property": "Bader charges", "method": {"name": "r²SCAN, with Bader's analysis of the density", "program": "our DFT code", "known_error": "In our tests on over 100 crystals, our DFT code's and VASP's mean charges of an element differed by 0.01 e in the median, and by about 0.3 e at most, in perchlorates, where our DFT code's match a calculation with all the electrons."}, "notes": ["Sites are numbered by element in the order of the structure's list, and are given only where an element's atoms differ by 0.05 e or more.", "A Bader charge is not an oxidation state: in a salt it's usually smaller, and in an alloy it also counts how the atoms share the space.", "Our own script averages the atoms' charges, and gives any maximum of the density on a bond between two like atoms of a non-metal or metalloid to those atoms.", "Electrons between the atoms, as in an electride, count as an atom's unless the density has a maximum there."], "values": {"mean_charges_e": {"Y": 1.55, "In": -0.28, "Si": -1.13}, "charges_of_unlike_sites_e": {"In1": -0.32, "In2": -0.26}, "mean_basin_volumes_Å3": {"Y": 16.8, "In": 24.9, "Si": 24.0}}, "structure": {"cell": {"a": 10.644, "b": 4.254, "c": 7.012, "beta": 100.33}, "sites": [["Y", "4i", 0.3789, 0, 0.67], ["In", "2a", 0, 0, 0], ["In", "4i", 0.3055, 0, 0.1499], ["Si", "4i", 0.092, 0, 0.6177]], "relaxed_in": "r²SCAN", "starting_structure": "a calculated one from the Alexandria database"}, "ground_state": {"method": "r²SCAN", "program": "our DFT code", "energy_above_hull_meV_per_atom": 63, "magnetic_order": "none"}, "run_times": {"this_property": ["Our DFT code, r²SCAN single point with Bader charges (7 atoms, 576 k-points): 8 s on 16 vCPUs (AMD EPYC)."]}}